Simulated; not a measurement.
{"formula": "SrAl4O7", "space_group": "C2/c", "property": "point defect", "of": {"defect": "Mg on Al's site", "site": ["Al", "8f", 0.1215, 0.4402, 0.7654]}, "method": {"name": "HSE06 supercell at one k-point, with the atoms held where r²SCAN left them after a search in PBEsol, and corrected for its size", "program": "VASP 6.6.1, with our DFT code for the band gap and the permittivities, and pydefect 0.10.1 for the correction", "known_error": "Only two deep acceptors' levels were checked, which were 0.06 and 0.13 eV deeper than measured."}, "notes": ["Charges from +1 to −1 were calculated, in a supercell of 96 atoms whose images lie 10.6 Å apart. There, at one mean-value k-point, away from Γ, VASP relaxed eleven defect structures with PBEsol, and then, with r²SCAN, the best at each charge that the defect held. A relaxation stops, often at its first step in the second functional, once it is predicted to gain under 4 meV more in the first or 8 meV in the second, and that gain is counted. One that runs out of steps may have up to 50 meV left. The size correction (after Kumagai and Oba) uses a static permittivity of 5.8 to 9.1 by axis. Of two sites it is on the one that is lowest at a charge of −1, by 0.37 eV in PBEsol. Its other charges were started only there, and on another site its levels may differ.", "Only the nearest neighbours are listed, so longer bonds may be left out.", "The remaining notes are on the crystal's structure and ground state.", "The gap in r²SCAN is typically 20 to 30% too narrow, by our tests."], "caution": "Some of these results are doubtful; see the notes after them.", "values": {"host_band_gap_eV": 5.55, "stable_charges": [0, -1], "transition_levels": [{"charges": "0/-1", "above_valence_band_eV": 1.1, "below_conduction_band_eV": 4.45}]}, "structure": {"cell": {"a": 13.059, "b": 9.03, "c": 5.549, "beta": 106.18}, "sites": [["Sr", "4e", 0, 0.1894, 0.25], ["Al", "8f", 0.1215, 0.4402, 0.7654], ["Al", "8f", 0.1685, 0.0867, 0.7942], ["O", "4e", 0, 0.475, 0.25], ["O", "8f", 0.119, 0.0377, 0.045], ["O", "8f", 0.1249, 0.259, 0.6704], ["O", "8f", 0.1903, 0.445, 0.0971]], "relaxed_in": "r²SCAN", "starting_structure": "a measured one from the Crystallography Open Database"}, "ground_state": {"method": "r²SCAN", "program": "our DFT code", "energy_above_hull_meV_per_atom": 13, "magnetic_order": "none"}, "notes_on_the_results": {"notes": ["VASP then ran HSE06 on two of the defect's structures and on the perfect cell, with the atoms held. Those are the states that were stable in r²SCAN or might become so, and the hybrid hasn't tested any other charge. The valence-band top is the perfect cell's highest level, moved by r²SCAN's step from its k-point to the true top, and the gap of 5.5 eV is HSE06's by our DFT code.", "As the Fermi level rises through the gap, the defect's charge goes from 0 to −1. (0/−1) lies 1.10 eV above the valence-band top and 4.45 eV below the conduction-band bottom. No positive state was found to be stable in the gap.", "Counting from the valence-band top, the study from r²SCAN's energies, in the same gap, has (0/−1) at 1.27 eV.", "At a charge of −1, it has 4 O at 1.88 to 1.98 Å, where Al had 4 O at 1.72 to 1.81 Å. At a charge of 0, with one unpaired electron and 69% of the atoms' spin on one O, it has 4 O at 1.86 to 1.98 Å, where Al had 4 O at 1.72 to 1.81 Å.", "HSE06 often makes so wide a gap too narrow, by a few tenths of an eV or, in the widest, by over 2 eV, so levels may lie further from one edge or both than is given, and one just inside the true gap may be missed."]}, "run_times": {"this_property": ["Our DFT code, r²SCAN single point (24 atoms, 32 k-points): 7 s on 4 vCPUs (AMD EPYC 9R45).", "Our DFT code, HSE06 single point (24 atoms, 24 k-points): 47 s on 16 vCPUs (AMD EPYC).", "Our DFT code, r²SCAN single point with band energies (24 atoms, 60 k-points, bands at 4 k-points): 12 s on 4 vCPUs (AMD EPYC).", "Our DFT code, r²SCAN DFPT Γ-point phonons, permittivity and Born charges with their ground state (24 atoms, 32 k-points, further k-points of its own for the field's response): 2.1 min on 4 vCPUs (Intel Xeon 6975P-C).", "pydefect, finite-size charge corrections, 11 runs: 2 to 4 s each on 4 vCPUs, summing to 26 s.", "Its runs, timed or not, include those on the perfect crystal, and the semilocal search for the defect's structures."]}}